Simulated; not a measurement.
{"formula": "KSrPuF6", "space_group": "P-31c", "property": "core-level binding energy in X-ray photoemission", "of": {"line": "K 2p3/2"}, "method": {"name": "HSE06 without the valence electrons' spin–orbit coupling, with a core electron taken out of one atom in a supercell of 54 atoms, and the valence electrons relaxed (ΔSCF)", "program": "dft", "known_error": "In our tests without moments, this calculation in HSE06 missed 25 measured lines of B to Ti by 0.45 eV on average, mostly on the low side."}, "notes": ["The spins were started in the crystal's ferromagnetic order.", "Counted from the valence band's top, an energy tells as much of that top as of the atom's charge, and a spectrum that is counted from the Fermi level would lie higher.", "The energies are the calculation's own, with no measured line to set their scale. In the supercell, the DFT code's search for a lower state of the electrons was off. Satellites, vibrations and surfaces are left out.", "The remaining notes are on the crystal's structure and ground state.", "A partly filled 5f shell has several states in r²SCAN, and a calculation can end in one that is up to 0.1 eV per atom above the lowest, with another gap and another ranking of the magnetic orders.", "r²SCAN puts the filled 5f levels of plutonium too high and the empty ones too low, so the real gap may be much wider than r²SCAN's, as it was by 1.5 to 2 eV in our tests of three dioxides.", "With spin–orbit coupling a gap in r²SCAN is usually too narrow, so it needn't be nearer the real one than the gap without.", "r²SCAN can choose the wrong magnetic order, or give one to a crystal that really has none."], "caution": "The crystal's structure or ground state is in some doubt; see the notes after the results.", "values": {"binding_energy_from_the_valence_band_top_eV": 291.88, "counted_from": "the valence band's top"}, "structure": {"cell": {"a": 6.514, "c": 9.605}, "sites": [["K", "2b", 0, 0, 0], ["Sr", "2c", "1/3", "2/3", 0.25], ["Pu", "2d", "2/3", "1/3", 0.25], ["F", "12i", 0.0143, 0.3675, 0.6355]], "relaxed_in": "r²SCAN", "starting_structure": "a calculated one from the Alexandria database"}, "ground_state": {"method": "r²SCAN", "program": "dft", "energy_above_hull_meV_per_atom": 154, "magnetic_order": "ferromagnetic", "kind_of_order_is_decided_in_this_method": false}, "notes_on_the_results": {"notes": ["The same calculation in plain r²SCAN gives 296.00 eV. Part of that difference is the core's own, and alike in all of the element's crystals.", "The hole leaves the supercell charged. The DFT code adds 0.95 eV for its periodic images, with the electrons' permittivity of 2.0 to 2.2 that it gives in PBEsol+U.", "The remaining notes are on the crystal's structure and ground state.", "The ground state's moments on plutonium are the spins alone, without the orbital moments that spin–orbit coupling brings. The real moments on plutonium, and their order, may be quite different, or they may vanish.", "The magnetic order is undecided, since the lowest states are too close to rank with confidence.", "A distortion to a lower symmetry strains the crystal by up to 0.5% and shifts atoms by up to 0.02 Å, which is averaged out in the structure that is given."]}, "run_times": {"this_property": ["HSE06 single point (18 atoms, 24 k-points, spin-polarised): 5.5 min on 16 vCPUs (Intel Xeon).", "PBEsol+U DFPT permittivity and Born charges with their ground state (18 atoms, 63 k-points, spin-polarised): 3.4 min on 16 vCPUs (AMD EPYC).", "pydefect, image-charge correction: 2 s on 4 vCPUs (Intel Xeon).", "HSE06 ΔSCF core-level binding energy from a ground state and a core-hole run (54 atoms, 8 k-points, spin-polarised): 1.7 h on 32 vCPUs (Intel Xeon).", "r²SCAN single point (18 atoms, 24 k-points, spin-polarised): 56 s on 4 vCPUs (Intel Xeon).", "r²SCAN ΔSCF core-level binding energy from a ground state and a core-hole run (54 atoms, 8 k-points, spin-polarised): 1.9 min on 16 vCPUs (AMD EPYC).", "Together these used 58 vCPU-hours."]}}